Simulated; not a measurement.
{"series": "Interstitials at interface 1, in a stack of amorphous SiO₂ between Ru(0001) electrodes with 1.1 more O per nm², by the element", "what_changes": "the element", "about": "These values are gathered from the members' own records, and the series may have further members that aren't given here. A pair of members is compared in the methods that have both. The methods disagree on it if two put it in opposite orders, each by more than any stated margin, and it's otherwise too close to tell if one is within that margin. Signs are counted likewise. A percentage is null where the mean size is within the margin. Agreement between methods doesn't show that they're right.", "quantities": [{"quantity": "the formation energy at the electrode's Fermi level, with atoms from their elements, in eV", "methods_and_checks": ["Plane-wave PAW DFT, with waves that fade out about a cutoff of 510 eV and end at 561, a shifted 2×2×1 k-mesh and 0.2 eV of Gaussian smearing, extrapolated to none. The meta-GGA r²SCAN relaxed all the atoms, and so did the screened hybrid HSE06 for a defect that was put over 3.5 Å into the oxide. The other values, with the meta-GGA LAK's and the GGA PBEsol's, are single points on r²SCAN's structures. Each functional's last run had a search for lower electronic states, and a free spin unless a note says otherwise. A hybrid gives the oxide the widest gap of these, and is the least suited to the metal. Against 10 measured barriers for electrons, in stacks with stoichiometric interfaces, HSE06 was 1.34 eV off on average (42% of their size), mostly too low. That failed our check, as it did no better between like cases than predicting no change. Against 8 measured barriers for electrons, in stacks with oxidised interfaces, HSE06 was 0.80 eV off on average (25% of their size), mostly too low. That failed our check, as it did no better between like cases than predicting no change. A defect's shift of the barrier had the measured sign in 9 of 9 cases in HSE06, as a median over sites, though 7 of those medians were under 0.1 eV. No formation energy or size of a shift was checked. The cell is neutral, so any charge on the defect comes from the electrodes, whose Fermi level sets it. Every value is for this cell's 10.5 × 10¹³ defects per cm², with no correction to a lone defect. Inside the oxide that density favours smaller charges, lowers a positive defect's levels and raises a negative one's. No value has vibrations or temperature."], "members": [{"member": "B, 1.4 Å from the electrode's outer plane at interface 1", "note": "With a free spin HSE06 makes a false magnet of this electrode (0.32 μB on its average atom), so its values here have no spin.", "HSE06": -1.55, "LAK": -1.09, "r²SCAN": -1.35, "PBEsol": -1.33}, {"member": "C, 1.0 Å from the electrode's outer plane at interface 1", "note": "With a free spin HSE06 makes a false magnet of this electrode (0.32 μB on its average atom), so its values here have no spin.", "HSE06": -0.19, "LAK": 0.19, "r²SCAN": -0.06, "PBEsol": -0.09}, {"member": "Cl, 1.9 Å from the electrode's outer plane at interface 1", "note": "With a free spin HSE06 makes a false magnet of this electrode (0.32 μB on its average atom), so its values here have no spin.", "HSE06": -2.8, "LAK": -2.61, "r²SCAN": -2.76, "PBEsol": -2.75}, {"member": "F, 1.7 Å from the electrode's outer plane at interface 1", "note": "With a free spin HSE06 makes a false magnet of this electrode (0.32 μB on its average atom), so its values here have no spin.", "HSE06": -3.18, "LAK": -3.42, "r²SCAN": -3.37, "PBEsol": -3.18}, {"member": "H, 1.1 Å from the electrode's outer plane at interface 1", "note": "With a free spin HSE06 makes a false magnet of this electrode (0.32 μB on its average atom), so its values here have no spin.", "HSE06": -0.75, "LAK": -0.59, "r²SCAN": -0.68, "PBEsol": -0.84}, {"member": "N, 1.0 Å from the electrode's outer plane at interface 1", "note": "The defect's forces on r²SCAN's structure reach 0.7 eV/Å in HSE06, so a relaxation of its own would lower that energy. With a free spin HSE06 makes a false magnet of this electrode (0.32 μB on its average atom), so its values here have no spin.", "HSE06": -1.41, "LAK": -1.16, "r²SCAN": -1.38, "PBEsol": -1.58}, {"member": "O, 1.2 Å from the electrode's outer plane at interface 1", "note": "The defect's forces on r²SCAN's structure reach 0.7 eV/Å in HSE06, so a relaxation of its own would lower that energy. With a free spin HSE06 makes a false magnet of this electrode (0.32 μB on its average atom), so its values here have no spin.", "HSE06": -3.14, "LAK": -3.07, "r²SCAN": -3.2, "PBEsol": -3.27}], "agreement": {"margin": 0.05, "all methods": {"on_each_member's_sign": {"agree": 6, "disagree": 1}, "on_each_pair's_order": {"agree": 19, "disagree": 2}}, "LAK against HSE06": {"on_each_member's_sign": {"agree": 6, "disagree": 1}, "on_each_pair's_order": {"agree": 19, "disagree": 1, "too_close_to_tell": 1}, "mean_difference": 0.181, "mean_absolute_difference_as_percent_of_the_mean_size": 13.4, "mean_absolute_difference_in_changes_between_members_as_percent_of_their_mean_size": 18.6}, "r²SCAN against HSE06": {"on_each_member's_sign": {"agree": 7, "disagree": 0}, "on_each_pair's_order": {"agree": 19, "disagree": 0, "too_close_to_tell": 2}, "mean_difference": 0.0314, "mean_absolute_difference_as_percent_of_the_mean_size": 5.5, "mean_absolute_difference_in_changes_between_members_as_percent_of_their_mean_size": 10.5}, "PBEsol against HSE06": {"on_each_member's_sign": {"agree": 7, "disagree": 0}, "on_each_pair's_order": {"agree": 19, "disagree": 1, "too_close_to_tell": 1}, "mean_difference": -0.00286, "mean_absolute_difference_as_percent_of_the_mean_size": 5.8, "mean_absolute_difference_in_changes_between_members_as_percent_of_their_mean_size": 11.7}}}, {"quantity": "the shift of the electron barrier at the nearer interface, in eV", "methods_and_checks": ["Plane-wave PAW DFT, with waves that fade out about a cutoff of 510 eV and end at 561, a shifted 2×2×1 k-mesh and 0.2 eV of Gaussian smearing, extrapolated to none. The meta-GGA r²SCAN relaxed all the atoms, and so did the screened hybrid HSE06 for a defect that was put over 3.5 Å into the oxide. The other values, with the meta-GGA LAK's and the GGA PBEsol's, are single points on r²SCAN's structures. Each functional's last run had a search for lower electronic states, and a free spin unless a note says otherwise. A hybrid gives the oxide the widest gap of these, and is the least suited to the metal. Against 10 measured barriers for electrons, in stacks with stoichiometric interfaces, HSE06 was 1.34 eV off on average (42% of their size), mostly too low. That failed our check, as it did no better between like cases than predicting no change. Against 8 measured barriers for electrons, in stacks with oxidised interfaces, HSE06 was 0.80 eV off on average (25% of their size), mostly too low. That failed our check, as it did no better between like cases than predicting no change. A defect's shift of the barrier had the measured sign in 9 of 9 cases in HSE06, as a median over sites, though 7 of those medians were under 0.1 eV. No formation energy or size of a shift was checked. The cell is neutral, so any charge on the defect comes from the electrodes, whose Fermi level sets it. Every value is for this cell's 10.5 × 10¹³ defects per cm², with no correction to a lone defect. Inside the oxide that density favours smaller charges, lowers a positive defect's levels and raises a negative one's. No value has vibrations or temperature."], "members": [{"member": "B, 1.4 Å from the electrode's outer plane at interface 1", "note": "With a free spin HSE06 makes a false magnet of this electrode (0.32 μB on its average atom), so its values here have no spin.", "HSE06": -0.33, "LAK": -0.34, "r²SCAN": -0.32, "PBEsol": -0.32}, {"member": "C, 1.0 Å from the electrode's outer plane at interface 1", "note": "With a free spin HSE06 makes a false magnet of this electrode (0.32 μB on its average atom), so its values here have no spin.", "HSE06": 0.13, "LAK": 0.1, "r²SCAN": 0.09, "PBEsol": 0.07}, {"member": "Cl, 1.9 Å from the electrode's outer plane at interface 1", "note": "With a free spin HSE06 makes a false magnet of this electrode (0.32 μB on its average atom), so its values here have no spin.", "HSE06": -0.02, "LAK": -0.02, "r²SCAN": -0.04, "PBEsol": -0.07}, {"member": "F, 1.7 Å from the electrode's outer plane at interface 1", "note": "With a free spin HSE06 makes a false magnet of this electrode (0.32 μB on its average atom), so its values here have no spin.", "HSE06": 0.14, "LAK": 0.13, "r²SCAN": 0.11, "PBEsol": 0.08}, {"member": "H, 1.1 Å from the electrode's outer plane at interface 1", "note": "With a free spin HSE06 makes a false magnet of this electrode (0.32 μB on its average atom), so its values here have no spin.", "HSE06": 0.03, "LAK": 0.02, "r²SCAN": 0.01, "PBEsol": 0.01}, {"member": "N, 1.0 Å from the electrode's outer plane at interface 1", "note": "The defect's forces on r²SCAN's structure reach 0.7 eV/Å in HSE06, so a relaxation of its own would lower that energy. With a free spin HSE06 makes a false magnet of this electrode (0.32 μB on its average atom), so its values here have no spin.", "HSE06": 0.09, "LAK": 0.06, "r²SCAN": 0.06, "PBEsol": 0.04}, {"member": "O, 1.2 Å from the electrode's outer plane at interface 1", "note": "The defect's forces on r²SCAN's structure reach 0.7 eV/Å in HSE06, so a relaxation of its own would lower that energy. With a free spin HSE06 makes a false magnet of this electrode (0.32 μB on its average atom), so its values here have no spin.", "HSE06": 0.06, "LAK": 0.04, "r²SCAN": 0.03, "PBEsol": 0.01}], "agreement": {"margin": 0.02, "all methods": {"on_each_member's_sign": {"agree": 4, "disagree": 0, "too_close_to_tell": 3}, "on_each_pair's_order": {"agree": 18, "disagree": 0, "too_close_to_tell": 3}}, "LAK against HSE06": {"on_each_member's_sign": {"agree": 5, "disagree": 0, "too_close_to_tell": 2}, "on_each_pair's_order": {"agree": 18, "disagree": 0, "too_close_to_tell": 3}, "mean_difference": -0.0157, "mean_absolute_difference_as_percent_of_the_mean_size": 13.8, "mean_absolute_difference_in_changes_between_members_as_percent_of_their_mean_size": 7.9}, "r²SCAN against HSE06": {"on_each_member's_sign": {"agree": 5, "disagree": 0, "too_close_to_tell": 2}, "on_each_pair's_order": {"agree": 19, "disagree": 0, "too_close_to_tell": 2}, "mean_difference": -0.0229, "mean_absolute_difference_as_percent_of_the_mean_size": 22.5, "mean_absolute_difference_in_changes_between_members_as_percent_of_their_mean_size": 10.2}, "PBEsol against HSE06": {"on_each_member's_sign": {"agree": 4, "disagree": 0, "too_close_to_tell": 3}, "on_each_pair's_order": {"agree": 19, "disagree": 0, "too_close_to_tell": 2}, "mean_difference": -0.04, "mean_absolute_difference_as_percent_of_the_mean_size": 37.5, "mean_absolute_difference_in_changes_between_members_as_percent_of_their_mean_size": 16.4}}}]}